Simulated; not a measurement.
{"formula": "Cr3Sb(PO4)4", "space_group": "Pm", "property": "Mössbauer parameters", "of": {"nucleus": "121Sb"}, "method": {"name": "r²SCAN", "program": "dft", "known_error": "In our tests its isomer shifts missed 16 measured ones by 0.5 mm/s on average, and its quadrupole couplings missed 83 measured ones of various elements, three of them Sb's, by 10% in the median."}, "notes": ["The parameters are for atoms at rest. Velocities are for the γ ray of 37.13 keV. They are calculated without the U, on the structure and in the magnetic order that r²SCAN+U gave. The coupling is eQVzz, for the ground level's tabulated quadrupole moment Q of −543 mb (Stone, IAEA, INDC(NDS)-0833, 2021).", "The hyperfine field rests on the calculated magnetic order, leaves out its orbital and dipolar parts, and isn't given as a value. At Sb in Pd₂MnSb it was 15% too large (Phys. Rev. C 13, OSTI 7362589).", "The isomer shift is against InSb, from the density at the nucleus by a straight line that is fitted to the measured shifts of 16 sites. In our tests that line put InSb itself at +0.47 mm/s, and not at zero. How well it ranks similar crystals hasn't been tested.", "Spin–orbit coupling is left out, which can move the gradients at and beside Sb. In our tests it moved some heavy elements' by next to nothing, and Bi's in Bi₂Se₃ by over half.", "The gradients are those of the magnetic state, whose order, uneven filling of the orbitals or slight distortion can give a site a gradient or an asymmetry that the structure's symmetry forbids.", "The remaining notes are on the crystal's structure and ground state.", "In our tests on oxides, the gap in r²SCAN with a U missed measured ones by 0.5 eV on average, and was about as often too wide as too narrow.", "r²SCAN+U can choose the wrong magnetic order, or give one to a crystal that really has none."], "caution": "The crystal's structure or ground state is in some doubt; see the notes after the results.", "values": {"sites": {"Sb": {"isomer_shift_mm_per_s": -12.38, "quadrupole_coupling_mm_per_s": 4.98, "Vzz_1e21_V_per_m2": -11.4, "asymmetry": 0.26, "Vzz_axis": "towards a neighbouring O", "contact_hyperfine_field_T": null}}}, "structure": {"cell": {"a": 4.802, "b": 5.753, "c": 9.992, "beta": 90.65}, "sites": [["Cr", "1a", 0, 0, 0], ["Cr", "1a", 0.3673, 0, 0.4823], ["Cr", "1b", 0.508, 0.5, 0.0367], ["Sb", "1b", 0.8766, 0.5, 0.5391], ["P", "1a", 0.5616, 0, 0.1764], ["P", "1a", 0.7846, 0, 0.6743], ["P", "1b", 0.0702, 0.5, 0.8678], ["P", "1b", 0.3295, 0.5, 0.3355], ["O", "1a", 0.0783, 0, 0.6204], ["O", "1a", 0.2498, 0, 0.1517], ["O", "1a", 0.6214, 0, 0.326], ["O", "1a", 0.7806, 0, 0.8248], ["O", "1b", 0.1538, 0.5, 0.7245], ["O", "1b", 0.2647, 0.5, 0.1878], ["O", "1b", 0.6419, 0.5, 0.3604], ["O", "1b", 0.7575, 0.5, 0.8859], ["O", "2c", 0.2153, 0.2901, 0.9437], ["O", "2c", 0.1904, 0.2873, 0.4061], ["O", "2c", 0.609, 0.2021, 0.6062], ["O", "2c", 0.7133, 0.2059, 0.101]], "relaxed_in": "r²SCAN+U (U = 1 eV on Cr)", "starting_structure": "a calculated one from the Materials Project"}, "ground_state": {"method": "r²SCAN+U", "program": "dft", "energy_above_hull_meV_per_atom": 91, "magnetic_order": "ferromagnetic", "kind_of_order_is_decided_in_this_method": false}, "notes_on_the_results": {"notes": ["At Sb the calculation gives a contact hyperfine field of −3.1 T, counted as positive along the crystal's net spin moment.", "By Löwdin's projections, Sb's valence shell holds 1.92 s and 1.49 p electrons, of which the p orbital along the axis of Vzz holds 0.53 electrons, and the two across it 0.48 each on average. These counts move charge from anions to cations, so they compare only between sites with like neighbours, and to about 0.03 electron. In our tests an imbalance of under 0.2 electron followed the gradient poorly. In a few test crystals an s electron was worth about −19 mm/s of shift, and a p electron +1.", "The remaining notes are on the crystal's structure and ground state.", "The magnetic order is undecided, since the lowest states are too close to rank with confidence.", "The gap depends on the order: in r²SCAN+U and on the same k-points, another state, with opposed spins and no net moment, has a gap that is 0.12 eV wider."]}, "run_times": {"this_property": ["r²SCAN single point (24 atoms, 36 k-points, spin-polarised): 36 s on 4 vCPUs (AMD EPYC).", "r²SCAN single point (24 atoms, 144 k-points, spin-polarised): 33 s on 16 vCPUs (AMD EPYC).", "r²SCAN single point with electric field gradients (24 atoms, 144 k-points, spin-polarised): 49 s on 16 vCPUs (AMD EPYC).", "r²SCAN single point (24 atoms, 144 k-points, spin-polarised): 62 s on 16 vCPUs (AMD EPYC).", "Together these used 41 vCPU-minutes."]}}